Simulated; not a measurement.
{"formula": "Cs2TlBi2", "space_group": "C2/c", "property": "Bader charges", "method": {"name": "r²SCAN+rVV10, with Bader's analysis of the density", "program": "our DFT code", "known_error": "In our tests on over 100 crystals, our DFT code's and VASP's mean charges of an element differed by 0.01 e in the median, and by about 0.3 e at most, in perchlorates, where our DFT code's match a calculation with all the electrons."}, "notes": ["A Bader charge is not an oxidation state: in a salt it's usually smaller, and in an alloy it also counts how the atoms share the space.", "Our own script averages the atoms' charges, and gives any maximum of the density on a bond between two like atoms of a non-metal or metalloid to those atoms.", "Electrons between the atoms, as in an electride, count as an atom's unless the density has a maximum there.", "The values leave out spin–orbit coupling."], "structure": {"cell": {"a": 12.366, "b": 7.837, "c": 9.386, "beta": 99.98}, "sites": [["Cs", "8f", 0.1516, 0.1374, 0.1306], ["Tl", "4e", 0, 0.551, 0.25], ["Bi", "8f", 0.1349, 0.3442, 0.509]], "relaxed_in": "r²SCAN+rVV10", "starting_structure": "a calculated one from the Alexandria database"}, "values": {"mean_charges_e": {"Cs": 0.68, "Tl": -0.03, "Bi": -0.67}, "mean_basin_volumes_Å3": {"Cs": 42.4, "Tl": 38.1, "Bi": 49.1}}, "ground_state": {"method": "r²SCAN+rVV10", "program": "our DFT code", "energy_above_hull_meV_per_atom": 51, "magnetic_order": "none"}, "run_times": {"this_property": ["Our DFT code, r²SCAN+rVV10 single point with Bader charges (10 atoms, 192 k-points): 24 s on 16 vCPUs (Intel Xeon)."]}}